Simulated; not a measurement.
{"formula": "Ti6Ru5Ga", "space_group": "Immm", "property": "relaxed structure and formation energy", "method": {"name": "r²SCAN", "program": "dft", "known_error": "On alloys and other crystals with few anions or none in our tests, it missed measured formation enthalpies by 0.05 eV per atom and volumes by 1.5% on average. Its competing phases and elements may have used any of our builds. Put on one zero, their energies agreed within 0.13 meV per atom in nine of ten, but about one magnetic run in fifty ended in another state."}, "notes": ["A learned potential took the relaxation's first steps, and DFT finished it. No distortion of lower symmetry was looked for, except any that an order of spins or orbitals brings, so the crystal may be unstable against one.", "The hull is built from a list of measured and predicted phases of these elements, in the same method. Most of those were relaxed by a learned potential and then loosely by DFT, which in a few left the potential's cell as it was.", "In our tests the cohesive energies of 22 transition metals missed by 0.4 eV per atom on average, and a compound carries its elements' errors in proportion.", "The states at the Fermi level are averaged over about 0.1 eV.", "A label such as Ti1 counts that element's sites, in the structure's order.", "The formation energy is relative to ω-Ti (lower in r²SCAN than its usual form), hcp Ru and α-Ga.", "Our list of phases has no other structure of this formula, so none was compared."], "structure": {"cell": {"a": 4.342, "b": 6.185, "c": 13.047}, "sites": [["Ti", "4g", 0, 0.2428, 0], ["Ti", "8l", 0, 0.2523, 0.331], ["Ru", "2b", 0, 0.5, 0.5], ["Ru", "4i", 0, 0, 0.1677], ["Ru", "4j", 0.5, 0, 0.3357], ["Ga", "2c", 0.5, 0.5, 0]], "relaxed_in": "r²SCAN", "before_relaxation": {"source": "a calculated one from the Alexandria database", "space_group": "Immm", "cell": {"a": 4.37, "b": 6.212, "c": 13.119}, "sites": [["Ti", "4g", 0, 0.243, 0], ["Ti", "8l", 0, 0.2523, 0.3311], ["Ru", "2b", 0, 0.5, 0.5], ["Ru", "4i", 0, 0, 0.1677], ["Ru", "4j", 0.5, 0, 0.3354], ["Ga", "2c", 0.5, 0.5, 0]]}}, "values": {"formation_energy_eV_per_atom": -0.738, "energy_above_hull_meV_per_atom": 49, "cohesive_energy_eV_per_atom": 5.94, "band_gap_eV": 0.0, "states_at_fermi_level_per_eV_per_atom": 0.3, "unenhanced_sommerfeld_coefficient_mJ_per_K2_per_mol_of_atoms": 0.7, "density_g_per_cm3": 8.17, "volume_Å3_per_atom": 14.6, "magnetic_order": "none", "dimensions_of_bonding": 3, "is_polar": false, "nearest_neighbours_Å": {"Ti–Ru": 2.64, "Ti–Ga": 2.69}, "neighbours": {"Ti1": "6 Ru (2 at 2.64, 2 at 2.65 and 2 at 2.67 Å), 2 Ga at 2.69 Å and 6 Ti (1 at 3.00, 4 at 3.09 and 1 at 3.18 Å)", "Ti2": "7 Ru at 2.64 to 2.68 Å, 1 Ga at 2.70 Å and 6 Ti at 3.03 to 3.12 Å", "Ru1": "8 Ti (4 at 2.64 and 4 at 2.68 Å), 4 Ru at 3.08 Å and 2 Ga at 3.09 Å", "Ru2": "8 Ti (2 at 2.64, 2 at 2.65 and 4 at 2.66 Å) and 6 Ru (4 at 3.08 and 2 at 3.09 Å)", "Ru3": "8 Ti (2 at 2.66 and 6 at 2.67 Å), 2 Ga at 3.05 Å and 4 Ru (2 at 3.08 and 2 at 3.09 Å)", "Ga": "8 Ti (4 at 2.69 and 4 at 2.70 Å) and 6 Ru (4 at 3.05 and 2 at 3.09 Å)"}, "lowest_mixture_of_other_formulas": [{"formula": "TiRu", "space_group": "Pm-3m", "share_of_atoms": 0.833, "formation_energy_eV_per_atom": -0.839, "structure_is_from": "the Materials Project"}, {"formula": "TiGa", "space_group": "P4/mmm", "share_of_atoms": 0.167, "formation_energy_eV_per_atom": -0.527, "structure_is_from": "the Materials Project"}], "energy_above_that_mixture_meV_per_atom": 49}, "notes_on_the_results": {"notes": ["No lower state came from starting with parallel spins."]}, "run_times": {"relaxation_and_ground_state": ["The learned potential PET-MAD, first guess at the structure, which DFT may not use (12 atoms): 9 s on 4 vCPUs (AMD EPYC).", "r²SCAN single point, 5 runs (12 atoms): from 13 s (192 k-points, light settings) to 32 s (480 k-points) on 4 vCPUs (AMD EPYC), summing to 1.8 min.", "r²SCAN relaxation (12 atoms, 192 k-points, 6 steps): 14 s on 16 vCPUs (AMD EPYC).", "r²SCAN single point with band energies (12 atoms, 243 k-points, bands at 220 k-points): 14 s on 16 vCPUs (AMD EPYC).", "Together these used 15 vCPU-minutes."]}}